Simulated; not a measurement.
{"formula": "ZnWN2", "space_group": "P6_3mc", "property": "surface energy and work function", "of": {"face": "(1 0 -1 1)", "terminations": ["W, with N at 0.53 Å beneath it as cut", "W, with Zn at 0.16 Å beneath it as cut"]}, "method": {"name": "r²SCAN on a slab", "program": "dft", "known_error": "In our r²SCAN tests, work functions were 0.2 eV too low on average and up to 0.7 (37 faces of 16 crystals), and five elements' mean surface energies within 21% of measurement; compounds' are untested."}, "notes": ["The surface stress is rough: in our test on one face of a metal, it went from 0.8 to 1.9 N/m with the mesh and the thickness.", "The cut breaks 11.7 W–N (2.08 to 2.15 Å), 11.7 W–W (2.92 Å), 8.8 Zn–N (2.13 Å) and 2.9 Zn–W (2.63 Å) bonds per nm², for the two new faces together.", "The slab's two sides differ, so its energy and stress are their means, and any pair of numbers is in the order of the terminations.", "The slab is bare and stoichiometric. A learned potential (PET-OMat) chose its cut and starting positions, from which r²SCAN relaxed it, with its middle held. A reconstruction may have been missed, and no other thickness was tried.", "The values leave out spin–orbit coupling."], "caution": "The crystal's structure or ground state is in some doubt; see the notes after the results.", "structure": {"cell": {"a": 2.917, "c": 11.454}, "sites": [["Zn", "2b", "1/3", "2/3", 0], ["W", "2b", "1/3", "2/3", 0.23], ["N", "2b", "1/3", "2/3", 0.6132], ["N", "2b", "1/3", "2/3", 0.8362]], "relaxed_in": "r²SCAN", "starting_structure": "a guess, made by putting other elements into another crystal's structure, and relaxing or resizing it with learned potentials", "slab": {"atoms": 40, "thickness_A": 12.3, "surface_cell": {"a": 2.92, "b": 11.82, "gamma": 82.9}}}, "values": {"mean_surface_energy_J_per_m2": 2.46, "work_function_eV": [4.63, 4.11], "mean_tensile_surface_stress_averaged_over_directions_N_per_m": 3.0, "outer_atoms_move_out_from_slab_middle_A": [{"W": -0.12}, {"W": -0.17}]}, "ground_state": {"method": "r²SCAN", "program": "dft", "energy_above_hull_meV_per_atom": 12, "magnetic_order": "none"}, "notes_on_the_results": {"notes": ["The remaining notes are on the crystal's structure and ground state.", "The ground state's bands, in r²SCAN, touch or overlap only slightly, and that functional can close a real gap."]}, "run_times": {"this_property": ["The learned potential PET-OMat, first guess at the structure, which DFT may not use (8 atoms): 15 s on 4 vCPUs (AMD EPYC).", "The learned potential PET-OMat, screening and relaxations of candidate slabs, 3 runs (at most 112 atoms): from 68 s (1 face) to 4.9 min (14 faces) on 16 vCPUs, summing to 8.3 min.", "r²SCAN relaxation in a fixed cell (8 atoms, 169 k-points, cell with vacuum, 4 steps): 15 s on 4 vCPUs (AMD EPYC).", "r²SCAN relaxation in a fixed cell, 2 runs (40 atoms, 52 k-points, cell with vacuum): 96 s (6 steps) and 1.9 min (7 steps) on 16 vCPUs (AMD EPYC).", "r²SCAN single point, 4 runs (8 atoms): from 17 s (361 k-points, cell with vacuum) to 2.1 min (2,565 k-points) on 4 vCPUs (AMD EPYC), summing to 3.8 min.", "r²SCAN single point, 2 runs (40 atoms, 95 k-points, cell with vacuum): 82 s to 1.7 min each on 16 vCPUs (AMD EPYC).", "Together these used 4.2 vCPU-hours.", "These runs were for 3 cuts of its faces together."]}}